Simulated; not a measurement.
{"formula": "BaCuSi2P3", "space_group": "P2_1/m", "property": "lattice thermal conductivity", "of": {"temperature_K": 300}, "method": {"name": "the phonons' Boltzmann equation with three-phonon, four-phonon and isotope scattering, and wave-like tunnelling between branches, on forces from r²SCAN", "program": "The DFT code, phono3py 4.13 and FourPhonon 1.3, with our own scripts for the force constants", "known_error": "In our test of r²SCAN near 300 K on 44 crystals that are bonded in three dimensions, it lay typically 13% above single crystals' measured values and 50% above polycrystals', and one in ten was off by a factor of 2."}, "notes": ["The crystal is taken as perfectly ordered, and any mixing of its elements on one kind of site, as in a solid solution, would usually lower the conductivity, and greatly if their masses differ widely.", "The conductivity is a mean over directions, for the perfect lattice as it is at 0 K, whether or not that survives to this temperature.", "The force constants were fitted to the forces in 100 randomly displaced supercells, with Born charges found by perturbation theory with r²SCAN.", "The strongest bonds set the cubic forces' share, which says little of a loosely held atom.", "The carriers' medians are weighted by the heat that each mode carries, and that of the free path needn't be the product of the other two. These medians follow whichever modes still carry the heat, so more scattering can raise them.", "Branches are counted from the lowest at each wavevector.", "The phonons' mesh has 585 wavevectors, and a listed mode's share of the heat is that of all its equivalent wavevectors together. The modes nearest Γ also stand for the longer waves that the mesh misses, so their shares, and those of the lowest frequencies, depend on the mesh. The four-phonon rates are sampled at random, so the lifetime and share of a mode that is scattered mostly that way can be far off.", "Tunnelling between branches is in the conductivity, and is left out of the shares of the heat and of the medians.", "The grains' walls are taken to scatter every phonon. The values by axis within one grain have the bulk crystal's tunnelling.", "An element's sites are numbered in the order in which the structure lists them.", "Wavevectors q are in the reciprocal axes of the conventional cell."], "values": {"conductivity_W_per_m_K": 1.7, "conductivity_by_axis_W_per_m_K": {"a": 1.8, "b": 2.1, "c": 1.3}, "isotopically_pure_conductivity_W_per_m_K": 1.7, "conductivity_in_100_nm_grains_W_per_m_K": 1.3, "conductivity_by_axis_within_one_100_nm_grain_W_per_m_K": {"a": 1.4, "b": 1.7, "c": 0.92}, "frequency_below_which_heat_is_carried_in_100_nm_grains_cm-1": {"50%": 64, "90%": 225}, "percent_of_heat_by_the_lowest_three_branches_in_100_nm_grains": 45, "lattice_thermal_diffusivity_mm2_per_s": 1.0, "isochoric_heat_capacity_MJ_per_m3_K": 1.65, "heat_carriers": {"median_free_path_nm": 12, "median_speed_km_per_s": 1.9, "median_lifetime_ps": 7.4, "percent_of_heat_capacity_that_carries_half_the_heat": 1.4}, "frequency_below_which_heat_is_carried_cm-1": {"50%": 45, "90%": 188}, "percent_of_heat_by_frequency_cm-1": {"0 to 50": 54, "50 to 100": 22, "100 to 150": 6, "150 to 200": 9, "200 to 250": 1, "250 to 300": 1, "300 to 350": 2, "over 350": 5}, "percent_of_heat_by_branch": {"1": 23, "2": 19, "3": 14, "4": 2, "5": 4, "6": 3, "7 to 42": 35}, "modes_that_carry_the_most_heat": [{"branch": 3, "at": "q = (0, 0, 1/9)", "equivalent_wavevectors": 2, "frequency_cm-1": 21, "speed_km_per_s": 3.7, "lifetime_ps": 53, "percent_of_heat": 3.4}, {"branch": 2, "at": "q = (1/13, 0, −1/13)", "equivalent_wavevectors": 2, "frequency_cm-1": 17, "speed_km_per_s": 2.8, "lifetime_ps": 85, "percent_of_heat": 3.3}, {"branch": 1, "at": "q = (0, 1/5, 1/9)", "equivalent_wavevectors": 4, "frequency_cm-1": 22, "speed_km_per_s": 2.6, "lifetime_ps": 38, "percent_of_heat": 2.3}, {"branch": 3, "at": "q = (0, 1/5, 0)", "equivalent_wavevectors": 2, "frequency_cm-1": 36, "speed_km_per_s": 4.4, "lifetime_ps": 18, "percent_of_heat": 2.1}, {"branch": 3, "at": "q = (0, 1/5, 1/9)", "equivalent_wavevectors": 4, "frequency_cm-1": 40, "speed_km_per_s": 4.0, "lifetime_ps": 13, "percent_of_heat": 2.0}, {"branch": 2, "at": "q = (0, 1/5, 0)", "equivalent_wavevectors": 2, "frequency_cm-1": 21, "speed_km_per_s": 3.0, "lifetime_ps": 29, "percent_of_heat": 1.6}, {"branch": 1, "at": "q = (1/13, 0, −1/13)", "equivalent_wavevectors": 2, "frequency_cm-1": 16, "speed_km_per_s": 3.1, "lifetime_ps": 29, "percent_of_heat": 1.4}, {"branch": 2, "at": "q = (0, 1/5, 1/9)", "equivalent_wavevectors": 4, "frequency_cm-1": 25, "speed_km_per_s": 2.8, "lifetime_ps": 19, "percent_of_heat": 1.3}], "heat_capacity_weighted_anharmonic_linewidth_percent_of_frequency": 1.7, "cubic_forces_at_classical_thermal_displacements_percent_of_harmonic": 19, "four_phonon_percent_of_heat_carrying_phonons_scattering": 15, "tunnelling_percent_of_conductivity": 5}, "structure": {"cell": {"a": 4.56, "b": 10.198, "c": 6.97, "beta": 109.24}, "sites": [["Ba", "2e", 0.2207, 0.25, 0.0088], ["Cu", "2e", 0.4138, 0.25, 0.5973], ["Si", "4f", 0.231, 0.559, 0.5274], ["P", "2e", 0.9147, 0.25, 0.3685], ["P", "4f", 0.3785, 0.5539, 0.2467]], "relaxed_in": "r²SCAN", "starting_structure": "a calculated one from the Open Quantum Materials Database"}, "ground_state": {"method": "r²SCAN", "program": "dft", "energy_above_hull_meV_per_atom": 9, "magnetic_order": "none"}, "notes_on_the_results": {"notes": ["The conductivity would be 20% higher without four-phonon scattering, and unchanged in the relaxation-time approximation.", "Our own correction for the longest sound waves, which phono3py's mesh samples poorly, gives 12% of the conductivity.", "Tunnelling isn't calculated again for the mean values without four-phonon scattering, with one isotope of each element and in grains, but is held at 0.09 W/(m K).", "By the fitted force constants, the lowest optical mode at Γ is 52 cm⁻¹, moving the atoms mostly along c, with 50% of its kinetic energy on Ba and 47% on Cu; and the lowest mode of the waves that double the cell, at q = (0, 1/2, 0), is 35 cm⁻¹, moving the atoms mostly along c, with 44% of its kinetic energy on Ba, 27% on Cu, 19% on P (11% on P2) and 10% on Si. Under 40 cm⁻¹ the fit can be off by tens of cm⁻¹, and can hide a weak instability.", "A separate calculation of its harmonic spectrum, by frozen waves, found no imaginary mode at its own wavevectors.", "The remaining notes are on the crystal's structure and ground state.", "At its size, the gap in r²SCAN is typically 20 to 40% too narrow, by our tests, and can be under half the real one."]}, "run_times": {"this_property": ["Drawing of randomly displaced supercells: 2 s on 4 vCPUs (AMD EPYC).", "r²SCAN single point, 104 runs: from 8 s (42 atoms, 2×2×2 k-mesh) to 52 s (70 atoms, 24 k-points) on 16 vCPUs (AMD EPYC), summing to 27 min.", "r²SCAN DFPT permittivity and Born charges with their ground state (14 atoms, 90 k-points, further k-points of its own for the field's response): 91 s on 16 vCPUs (AMD EPYC).", "phono3py and FourPhonon, phonon Boltzmann transport with three-phonon scattering and randomly sampled four-phonon processes, after a fit of force constants to given forces (14 atoms, 585 three-phonon q-points): 3.9 min on 16 vCPUs (Intel Xeon).", "Together these used 8.6 vCPU-hours."]}}